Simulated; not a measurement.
{"formula": "Pt3Cu4Au2", "space_group": "C2/m", "property": "orbital make-up of the electronic states", "method": {"name": "r²SCAN, with Löwdin's projections of the states", "program": "our DFT code", "known_error": "In our tests on 61 crystals, our DFT code and VASP agreed within 0.05 eV on a centre and 1 point on a share nine times in ten, but another choice of orbitals often changes a share by 10 to 60% of itself, and typically moves a centre by 0.1 eV, or by 0.3 for an early metal's d and 0.7 for a metal's p."}, "notes": ["Our DFT code projects the states on free atoms' orbitals, made orthogonal by Löwdin's method, and our own script averages over energy, so counts and shares are approximate.", "A shell's centre is the mean energy of the middle 80% of its filled states, over all its element's atoms, and its marks are the means around their 10% and 90% points. Its count includes its share of the bonds, so a formally empty shell has one too.", "Energies are from the Fermi level, and states are counted down to −12 eV. A shell may have gaps between its marks, so its centre is a mean and needn't be a level. Weight in a distant band can pull a mark far out, and the centre too.", "Densities of states are of both spins, and are converged to about 5%, except beside narrow peaks and in dips. Those at the Fermi level are averaged over about 0.1 eV, so beside a steep edge they take in its tail.", "The rest of the states lies in shells that aren't named, such as most elements' outer s, or in no orbital, as between the atoms. Most metals' empty p shells aren't projected on, so their neighbours' counts and shares take in part of that weight.", "These states are calculated without spin–orbit coupling, which would split Au 5d and Pt 5d."], "structure": {"cell": {"a": 8.306, "b": 3.929, "c": 8.079, "beta": 104.46}, "sites": [["Pt", "2a", 0, 0, 0], ["Pt", "4i", 0.3368, 0, 0.4373], ["Cu", "4i", 0.0054, 0, 0.3385], ["Cu", "4i", 0.3351, 0, 0.1106], ["Au", "4i", 0.3308, 0, 0.7837]], "relaxed_in": "r²SCAN", "starting_structure": "a calculated one from the Alexandria database"}, "values": {"filled_shells": {"Pt 5d": {"electrons_per_atom": 9.2, "centre_eV": -2.92, "lower_mark_eV": -5.7, "upper_mark_eV": -0.7}, "Cu 3d": {"electrons_per_atom": 9.8, "centre_eV": -2.38, "lower_mark_eV": -4.2, "upper_mark_eV": -1.1}, "Au 5d": {"electrons_per_atom": 9.7, "centre_eV": -4.73, "lower_mark_eV": -6.2, "upper_mark_eV": -1.8}}, "states_at_the_fermi_level_per_eV_per_atom": 0.35, "mean_states_per_eV_per_atom_in_ranges_from_the_fermi_level": {"−1.5 to 0 eV": 1.3, "−0.3 to 0 eV": 0.49, "0 to 0.3 eV": 0.31, "0 to 1.5 eV": 0.3}, "shares_at_the_fermi_level_percent": {"Pt 5d": 44, "Cu 3d": 18, "Au 5d": 6, "the rest": 32}, "states_at_the_fermi_level_per_eV_per_atom_of_its_element": {"Pt 5d": 0.46, "Cu 3d": 0.14, "Au 5d": 0.09}}, "ground_state": {"method": "r²SCAN", "program": "our DFT code", "energy_above_hull_meV_per_atom": 44, "magnetic_order": "none"}, "notes_on_the_results": {"notes": ["Within 1.5 eV of the Fermi level the density of states, per eV and atom and averaged over about 0.1 eV, is highest (2.21) at the lower end of that range. Within 1.5 eV of the Fermi level it is lowest (0.24) at the upper end of that range."]}, "run_times": {"this_property": ["Our DFT code, r²SCAN single point with density of states (9 atoms, 500 k-points, 3,249-point k-mesh for the density of states): 43 s on 16 vCPUs (AMD EPYC)."]}}